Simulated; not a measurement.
{"formula": "Cu2In2TeS3", "space_group": "C2", "property": "point defect", "of": {"defect": "In on Cu's site"}, "method": {"name": "r²SCAN supercell at one k-point, searched from several starting structures in PBEsol, corrected for its size, and set against HSE06's band edges", "program": "VASP 6.6.1, with our DFT code for the band edges and the permittivity, and pydefect 0.10.1 for the correction"}, "notes": ["Only the nearest neighbours are listed, so longer bonds may be left out.", "The remaining notes are on the crystal's structure and ground state.", "r²SCAN puts Cu's and Ag's filled d levels too high, so such a compound's gap is typically 0.6 to 1.1 eV too narrow, and can close."], "caution": "Some of these results are doubtful; see the notes after them.", "structure": {"cell": {"a": 12.778, "b": 5.715, "c": 5.678, "beta": 116.22}, "sites": [["Cu", "4c", 0.1382, 0, 0.415], ["In", "4c", 0.1297, 0.4597, 0.8648], ["Te", "2a", 0, 0.7695, 0], ["S", "2b", 0, 0.1974, 0.5], ["S", "4c", 0.2498, 0.7282, 0.7255]], "relaxed_in": "r²SCAN", "starting_structure": "a calculated one from the Open Quantum Materials Database"}, "values": {"host_band_gap_eV": 1.04, "stable_charges": [2, 0], "further_charges_may_be_stable": true, "transition_levels": [{"charges": "+2/0", "above_valence_band_eV": 0.85, "below_conduction_band_eV": 0.19}], "formation_energy_with_fermi_level_at_valence_band_top_eV": {"+2": -0.45, "+1": 0.55, "0": 1.25}, "formation_energy_with_fermi_level_in_mid_gap_eV": 0.59, "growth_for_these_energies": {"favours_the_defect": "most", "chemical_potentials_from_elements_at_0_K_eV": {"In": -0.45, "Cu": 0.0}, "in_equilibrium_with": ["the phases into which the crystal would decompose, in its place", "solid CuInTe₂ from the Materials Project", "solid InTe (structure by analogy)"]}, "opposite_growth": {"chemical_potentials_from_elements_at_0_K_eV": {"In": -1.15, "Cu": -0.05}, "in_equilibrium_with": ["the phases into which the crystal would decompose, in its place", "solid CuInTe₂ from the Materials Project", "solid CuTe from our own calculations"], "adds_to_formation_energy_eV": 0.65}, "capture_of_a_carrier": {"charge_before": 0, "captures": "hole", "zero_phonon_line_eV": 0.7, "relaxation_energy_eV": 0.22, "mean_phonon_energy_meV": 18, "huang_rhys_factor": 12.3, "classical_barrier_to_nonradiative_capture_eV": 0.27, "emission_peak_if_radiative_eV": 0.48, "emission_width_at_300_K_eV": 0.26}}, "ground_state": {"method": "r²SCAN", "program": "our DFT code", "energy_above_hull_meV_per_atom": 29, "magnetic_order": "none"}, "notes_on_the_results": {"notes": ["Charges from +2 to 0 were calculated, in a supercell of 48 atoms whose images lie 10.7 Å apart. There, at one mean-value k-point, away from Γ, VASP relaxed eleven defect structures with PBEsol, and then, with r²SCAN, the best at each charge that the defect held. A relaxation stops, often at its first step in the second functional, once it is predicted to gain under 4 meV more in the first or 8 meV in the second, and that gain is counted. One that runs out of steps may have up to 50 meV left. The size correction (after Kumagai and Oba) uses a static permittivity of 11.4 to 12.5 by axis, from our DFT code's perturbation theory with r²SCAN. That functional gives this crystal a direct gap of only 0.34 eV, so the permittivity is a rough one, from a coarse k-mesh that avoids the points of high symmetry.", "Aligned by the mean electrostatic potential, HSE06's valence-band top lies 0.59 eV below r²SCAN's, and its conduction-band bottom 0.11 eV above r²SCAN's, whose gap is 0.35 eV with the supercell's settings. These values leave out spin–orbit coupling, which narrows the ground state's gap by 0.02 eV. Unless it is said below, a deep level stays put while those edges move, so its depth changes by that edge's shift.", "The level (+2/0) takes more than one electron at once (negative U), and there the charge +1 lies 0.15 eV higher.", "At a charge of +2, it has 3 S at 2.50 Å and 1 Te at 2.78 Å, where Cu had 3 S at 2.32 Å and 1 Te at 2.59 Å. At a charge of 0, it has 3 S at 2.63 to 2.74 Å, 1 In at 2.85 Å and 1 Te at 3.02 Å, where Cu had 3 S at 2.32 Å and 1 Te at 2.59 Å, and lies 0.6 Å off the site.", "These energies put the crystal 29 meV per atom above its competing phases of other formulas, which is within the functional's error, so it is taken as level with them, which narrows the chemical potentials' range or fixes them.", "At a charge of 0 the defect can capture a hole from the valence-band top, which frees 0.70 eV. The atoms then move, by 4.8 amu^½ Å in mass-weighted distance, and give 0.22 eV to phonons, so the emission peaks at 0.48 eV. By the forces that set off that motion, the phonons' mean energy is 18 meV, and so the Huang–Rhys factor is 12. That makes the band 0.15 eV wide at half its height in the cold, and 0.26 eV at 300 K. The two states' parabolas cross 0.27 eV up, which is the classical barrier to capture without light. Any error in HSE06's gap passes into these energies. This capture is at the level (+1/0), 0.70 eV above the valence-band top and 0.34 eV below the conduction-band bottom. That isn't among the levels above, since the state at a charge of +1 misses being stable by 0.15 eV where it comes nearest. In that state, with one unpaired electron and 50% of the atoms' spin on one In and two S, it has 3 S at 2.60 Å and 1 Te at 2.89 Å, where Cu had 3 S at 2.32 Å and 1 Te at 2.59 Å, and lies 0.4 Å off the site. Stiff modes rule the phonons' mean energy, so the Huang–Rhys factor is a lower bound. In our tests in GaN, this method's emission peaks were 0.15 to 0.9 eV too low.", "No run was made at a negative charge, since the search stops where PBEsol shows no level of the defect's own for more electrons, so such a state isn't ruled out. Not every starting structure settled in the search for a distortion that traps an electron at a charge of +2, so a lower state at a charge of +1 may have been missed.", "With the Fermi level less than 0.23 eV above the valence-band top its energy is below zero, so it would form until it had pushed the Fermi level back."], "on_the_method": {"known_error": "This sort of defect wasn't checked systematically, but donors' levels deeper than 0.1 eV were 0.4 eV from measured ones on average, and anion vacancies' 0.6 eV; formation energies were 0.5 eV off for Schottky and Frenkel pairs, nearly all in halides, and a like calculation of neutral oxygen vacancies was 0.8 eV off."}}, "run_times": {"this_property": ["Our DFT code, r²SCAN single point (8 atoms, 48 k-points): 7 s on 4 vCPUs (Intel Xeon 6975P-C).", "Our DFT code, HSE06 single point (8 atoms, 75 k-points): 71 s on 16 vCPUs (AMD EPYC).", "Our DFT code, r²SCAN single point with band energies (8 atoms, 5×5×5 k-mesh, bands at 4 k-points): 12 s on 4 vCPUs (AMD EPYC).", "Our DFT code, r²SCAN DFPT permittivity and Born charges with their ground state (8 atoms, 48 k-points): 5.6 min on 4 vCPUs (Intel Xeon 6975P-C).", "Our DFT code, r²SCAN DFPT Γ-point phonons with their ground state (8 atoms, 48 k-points): 58 min on 4 vCPUs (Intel Xeon 6975P-C).", "pydefect, finite-size charge corrections, 10 runs: 2 to 3 s each on 4 vCPUs, summing to 25 s.", "Its runs, timed or not, include those on the perfect crystal, and any on an element, but not those behind its hull of competing phases."]}}